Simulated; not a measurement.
{"formula": "La3Ni2Sn4", "space_group": "C2/m", "property": "optical response and colour of a metal", "method": {"name": "r²SCAN", "program": "dft", "known_error": "In our tests on 21 metals, its reflectance near 633 nm missed the measured one by 4 percentage points in the median, but by 19 to 28 in copper, TiN and AuAl₂, and in an earlier test by 38 in VN."}, "notes": ["The spectrum is that of independent particles, without local fields or spin–orbit coupling. The free electrons' damping isn't calculated, but taken as 0.1 eV. The transitions between bands are smeared by 0.1 eV, and their lifetimes, which would smooth peaks and dips, are left out.", "A reflectance is a flat surface's at normal incidence, and the colour is that of its mirror reflection in daylight. They and ε are means over polarisations. The film is free-standing and has that mean ε, and the sunlight is AM1.5G. The sphere is far smaller than the wavelength, and a value for a range is a mean over photon energy. The dip is the lowest clear local minimum from 390 to 750 nm, and its place is only rough.", "r²SCAN misplaces the f levels of La, so the transitions from or to them are unreliable.", "The lowest plasmon is taken as the first energy at which ε₁ rises through zero with an ε₂ under 2, or under 5 if that zero is sharp. The strongest peak of energy loss can lie far higher. Over 8 eV ε₁ often grazes zero, so the plasmon can be many eV wide, and another zero could have counted. Its energy hasn't been tested against measurement."], "values": {"unscreened_plasma_energy_of_free_electrons_eV": 2.69, "least_unscreened_plasma_energy_over_polarisations_eV": 1.76, "polarisation_of_plasmon_and_onset": "in the direction in which the crystal conducts best", "lowest_plasmon_eV": 13.06, "interband_onset_eV": null, "reflectance_percent": {"450 nm": 45, "550 nm": 47, "633 nm": 48, "650 nm": 48}, "permittivity_at_633_nm": {"ε1": 4.9, "ε2": 17}, "dip_in_reflectance": {"wavelength_nm": 400, "reflectance_percent": 44}, "interband_ε2": {"0.5 eV": 35, "0.75 eV": 28, "1 eV": 28, "1.25 eV": 23, "1.5 eV": 19, "2 eV": 17, "3 eV": 13, "5 eV": 8.5}, "colour_CIELAB": {"L*": 75, "a*": 0, "b*": 3, "C*": 3}, "sunlight_absorbed_by_an_opaque_piece_percent": 50, "daylight_through_a_10_nm_film_percent": 27, "width_of_hyperbolic_range_eV": 0.0, "absorption_of_a_small_sphere_in_water_um2_per_um3": {"400 to 700 nm": 14, "700 to 1350 nm": 5.8}, "mean_interband_ε2_from_800_to_2500_nm": 26}, "structure": {"cell": {"a": 11.714, "b": 4.557, "c": 8.808, "beta": 103.62}, "sites": [["La", "2a", 0, 0, 0], ["La", "4i", 0.3767, 0, 0.3117], ["Ni", "4i", 0.2967, 0, 0.6077], ["Sn", "4i", 0.0986, 0, 0.3937], ["Sn", "4i", 0.291, 0, 0.9107]], "relaxed_in": "r²SCAN", "starting_structure": "a calculated one from the Alexandria database"}, "ground_state": {"method": "r²SCAN", "program": "dft", "energy_above_hull_meV_per_atom": 32, "magnetic_order": "none"}, "notes_on_the_results": {"notes": ["The free electrons' plasma energy is 2.69 eV (3.2 along b, 2.8 at 20° from a and 1.8 at 34° from c). The plasmon is given for light polarised in the direction in which the crystal conducts best. That polarisation's ε₁ first rises through zero at 0.70 eV, but with an ε₂ of 28 that is too damped to count as a plasmon. The lowest zero that is sharp, or has little loss, is the plasmon at 13.06 eV.", "For light polarised in the direction in which the crystal conducts best, the ε₂ of the transitions between bands is already over 1 at 0.3 eV, the lowest energy that is looked at, so no onset is given. A clear window, in which it stays under 1 just above the plasmon, is looked for only where the plasmon lies under 5 eV.", "At 633 nm, by axis, ε is −0.91 + 20i at 23° from c, 6.2 + 14i at 36° from a and 9.5 + 17i along b. Depending on the polarisation, the reflectance runs from 42 to 54%, a contrast of 12 points.", "The absorption of a small sphere of it in water has no strong, clear peak between 0.5 and 5 eV, but rises to 61 μm² per μm³ by 5 eV. The sphere's plasmon needs ε₁ near −3.5 and a small ε₂.", "From 3.33 eV to 4.06 eV, ε₁ is negative for one polarisation and positive for another, and that is the widest of several such stretches. But to count as hyperbolic it has to be larger in size than ε₂ in both, and no such range is 0.05 eV wide. Within that stretch it comes nearest at 3.76 eV, where ε is −3.0 + 12i at 23° from c and 3.2 + 14i at 36° from a."]}, "run_times": {"this_property": ["r²SCAN single point with independent-particle optics (9 atoms, 288 k-points, 144-point k-mesh for the optics, 174 bands, k·p interpolation between the k-points): 3.5 min on 4 vCPUs (AMD EPYC)."]}}